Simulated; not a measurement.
{"formula": "K2W2O7", "space_group": "P2_1/c", "property": "band gap under pressure", "method": {"name": "r²SCAN, from cells of slightly less and more volume with the shape and atoms relaxed, at 0 K", "program": "dft", "known_error": "In our tests of r²SCAN on nine mostly stiff crystals without moments, the gap's dE/d ln V was on average 1.0 eV from the measured one and its dE/dP 7 meV per GPa, though a soft crystal's error per GPa can be many times that."}, "notes": ["The slopes leave out spin–orbit coupling, which can change them.", "The remaining notes are on the crystal's structure and ground state.", "The measured crystal that matches it was made under high pressure, and may be only metastable at normal pressure.", "The gap in r²SCAN is typically 20 to 30% too narrow, by our tests."], "structure": {"cell": {"a": 3.899, "b": 13.696, "c": 6.003, "beta": 90.39}, "sites": [["K", "4e", 0.4879, 0.1677, 0.1707], ["W", "4e", 0.0492, 0.5667, 0.7834], ["O", "2a", 0, 0, 0], ["O", "4e", -0.0039, 0.0819, 0.4116], ["O", "4e", -0.0048, 0.1879, 0.8116], ["O", "4e", 0.4898, 0.056, 0.7243]], "relaxed_in": "r²SCAN", "starting_structure": "a measured one from the Crystallography Open Database"}, "values": {"gap_slope_with_pressure_meV_per_GPa": -23.1, "gap_slope_with_log_volume_eV": 1.2, "least_direct_gap_slope_with_log_volume_eV": 1.44, "hydrostatic_bulk_modulus_GPa": 52.0}, "ground_state": {"method": "r²SCAN", "program": "dft", "energy_above_hull_meV_per_atom": 0, "band_gap_eV": 2.87, "band_gap_with_spin_orbit_eV": 2.84, "magnetic_order": "none"}, "notes_on_the_results": {"notes": ["With 2% less and more volume (steps of 0.02 in ln V), and the shape and atoms relaxed, the pressure changes by +1.13 and −0.95 GPa, which is a bulk modulus of 52.0 GPa. Each 1% of volume changes a by 0.17%, b by 0.71% and c by 0.12%, and the angles too.", "The r²SCAN gap changes by −24 meV when squeezed and by +24 meV when stretched, so dE/d ln V is 1.20 eV and dE/dP is −23.1 meV per GPa.", "The least direct gap changes by −31 meV when squeezed and by +27 meV when stretched, so its dE/d ln V is 1.44 eV and its dE/dP is −27.7 meV per GPa."]}, "run_times": {"this_property": ["r²SCAN relaxation in a fixed cell, 7 runs (22 atoms, 112 k-points): from 21 s (4 steps) to 39 s (6 steps) on 16 vCPUs (AMD EPYC), summing to 3.3 min.", "r²SCAN single point with band energies, 3 runs (22 atoms, 30 k-points, bands at 30 k-points): 7 to 8 s each on 16 vCPUs (AMD EPYC), summing to 23 s.", "Together these used 59 vCPU-minutes."]}}